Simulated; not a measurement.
{"formula": "NaEuCr2O8", "space_group": "I-4m2", "property": "relaxed structure and formation energy", "method": {"name": "r²SCAN", "program": "dft", "known_error": "On oxides and halides in our tests, it missed measured formation enthalpies by 0.07 eV per atom and volumes by 1% on average. Its competing phases and elements may have used any of our builds. Put on one zero, their energies agreed within 0.13 meV per atom in nine of ten, but about one magnetic run in fifty ended in another state."}, "notes": ["A learned potential took the relaxation's first steps, and DFT finished it. No distortion of lower symmetry was looked for, except any that an order of spins or orbitals brings, so the crystal may be unstable against one.", "The hull is built from a list of measured and predicted phases of these elements, in the same method. Most of those were relaxed by a learned potential and then loosely by DFT, which in a few left the potential's cell as it was.", "In our tests the cohesive energies of 22 transition metals missed by 0.4 eV per atom on average, and a compound carries its elements' errors in proportion.", "A label such as Cr1 counts that element's sites, in the structure's order.", "Our list of phases has no other structure of this formula, so none was compared.", "r²SCAN puts Eu's filled 4f levels too high, which narrows the gap of a compound of divalent Eu or closes it, and its volume can be 5% too small. It also binds trivalent Eu too weakly, by about 0.6 eV for each Eu atom beyond its usual error, in our test against measurement.", "Its gap is called direct or indirect in the zone of the magnetic cell, which is twice as large as the crystal's primitive cell and folds its bands.", "Beside the open 4f shell of trivalent Ce, Eu or Yb, the gap in r²SCAN usually opens at the 4f levels, and was 4 to 8 times too narrow in our tests on five oxides.", "r²SCAN can choose the wrong magnetic order, or give one to a crystal that really has none."], "caution": "Some of these results are doubtful; see the notes after them.", "values": {"formation_energy_eV_per_atom": -2.248, "energy_above_hull_meV_per_atom": 0, "cohesive_energy_eV_per_atom": 4.99, "band_gap_eV": 0.65, "gap_is_direct": false, "least_direct_gap_eV": 0.66, "density_g_per_cm3": 4.13, "volume_Å3_per_atom": 13.63, "magnetic_order": "antiferromagnetic", "kind_of_order_is_decided_in_this_method": false, "net_moment_μB_per_formula_unit": 0.0, "dimensions_of_bonding": 3, "is_polar": false, "nearest_neighbours_Å": {"Cr–O": 1.64, "Eu–O": 2.37, "Na–O": 2.4}, "neighbours": {"Na": "8 O (4 at 2.40 and 4 at 2.54 Å) [distorted NaO₈ triangular dodecahedron]", "Eu": "8 O (4 at 2.37 and 4 at 2.46 Å) [distorted EuO₈ triangular dodecahedron]", "Cr1": "4 O at 1.64 Å [CrO₄ tetrahedron]", "Cr2": "4 O at 1.64 Å [CrO₄ tetrahedron, angles 102 to 113°]", "O1": "1 Cr at 1.64 Å, 1 Eu at 2.37 Å and 1 Na at 2.54 Å", "O2": "1 Cr at 1.64 Å, 1 Na at 2.40 Å and 1 Eu at 2.46 Å"}, "shortest_distances_of_other_pairs_Å": {"Na–Cr": 3.13, "Eu–Cr": 3.13, "Na–Eu": 3.94, "Cr–Cr": 3.94}, "lowest_mixture_of_other_formulas": [{"formula": "EuCrO4", "space_group": "I4_1/amd", "share_of_atoms": 0.5, "formation_energy_eV_per_atom": -2.618, "structure_is_from": "the Materials Project"}, {"formula": "Na2Cr2O7", "space_group": "P-1", "share_of_atoms": 0.458, "formation_energy_eV_per_atom": -1.956, "structure_is_from": "the Materials Project"}, {"formula": "O2", "space_group": "C2/m", "share_of_atoms": 0.042, "formation_energy_eV_per_atom": -0.028, "structure_is_from": "the Materials Project"}], "energy_above_that_mixture_meV_per_atom": -41}, "structure": {"cell": {"a": 7.232, "c": 6.256}, "sites": [["Na", "2a", 0, 0, 0], ["Eu", "2c", 0, 0.5, 0.25], ["Cr", "2b", 0, 0, 0.5], ["Cr", "2d", 0, 0.5, 0.75], ["O", "8i", 0.183, 0, 0.6543], ["O", "8i", 0.3232, 0, 0.0859]], "relaxed_in": "r²SCAN", "before_relaxation": {"source": "a guess, made by putting other elements into another crystal's structure, and relaxing or resizing it with learned potentials", "space_group": "I-4m2", "cell": {"a": 7.252, "c": 6.235}, "sites": [["Na", "2a", 0, 0, 0], ["Eu", "2c", 0, 0.5, 0.25], ["Cr", "2b", 0, 0, 0.5], ["Cr", "2d", 0, 0.5, 0.75], ["O", "8i", 0.1833, 0, 0.6556], ["O", "8i", 0.3222, 0, 0.0854]]}}, "notes_on_the_results": {"notes": ["Through its 8 O, Na shares edges with 4 Eu and 2 Cr, and corners with 4 Cr. Through its 8 O, Eu shares edges with 4 Na and 2 Cr, and corners with 4 Cr. Through its 4 O, Cr1 shares edges with 2 Na, and corners with 4 Eu. Through its 4 O, Cr2 shares edges with 2 Eu, and corners with 4 Na.", "The formation energy is relative to bcc Na, distorted bcc Eu (antiferromagnetic in r²SCAN), antiferromagnetic bcc Cr and O₂ molecules.", "The relaxed crystal is itself among the listed phases, one built by analogy with a form of NaLaCr₂O₈.", "Its Eu has a moment of about 6 μB, which marks it as trivalent, or nearly so. The real trivalent ion has no moment in its ground state, since its orbital moment, which is left out here, cancels its spin. r²SCAN also puts its one empty majority-spin 4f level at or just above the Fermi level, which closes any real gap or makes it far too narrow.", "The magnetic order is undecided, since the states that were compared may fill their orbitals differently.", "A distortion to a lower symmetry shifts atoms by up to 0.05 Å, which is averaged out in the structure that is given. Before that averaging, Eu has 8 O at 2.36 to 2.49 Å."]}, "run_times": {"relaxation_and_ground_state": ["The learned potential PET-OMat, first guess at the structure, which DFT may not use (12 atoms): 8 s on 4 vCPUs (AMD EPYC).", "r²SCAN single point, 23 runs (spin-polarised): from 15 s (12 atoms, 72 k-points, light settings) to 1.9 min (24 atoms, 54 k-points, light settings) on 4 vCPUs, summing to 18 min.", "r²SCAN single point, 11 runs (spin-polarised): from 25 s (48 atoms, 3×3×3 k-mesh, light settings) to 2.0 min (24 atoms, 64 k-points, light settings) on 16 vCPUs, summing to 13 min.", "r²SCAN relaxation, 8 runs (spin-polarised): from 28 s (24 atoms, 54 k-points, 2 steps) to 2.1 min (24 atoms, 54 k-points, 4 steps) on 16 vCPUs (AMD EPYC), summing to 9.8 min.", "r²SCAN single point, 5 runs (24 atoms, spin-polarised): from 14 s (64 k-points, light settings) to 40 s (120 k-points) on 16 vCPUs (AMD EPYC), summing to 1.8 min.", "r²SCAN single point, 4 runs (12 atoms, spin-polarised, light settings): from 10 s (72 k-points) to 18 s (108 k-points) on 4 vCPUs, summing to 61 s.", "r²SCAN relaxation (24 atoms, 64 k-points, spin-polarised, 8 steps): 70 s on 16 vCPUs (AMD EPYC).", "r²SCAN single point with band energies, 2 runs (24 atoms, 120 k-points, spin-polarised): 68 s (bands at 126 k-points) and 2.2 min (bands at 65 k-points) on 16 vCPUs.", "Together these used 9.0 vCPU-hours."]}}